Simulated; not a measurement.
{"formula": "AgCd2GaSe4", "space_group": "Pmn2_1", "property": "electronic permittivity and Born charges", "method": {"name": "HSE06 perturbation theory, with the ions held, on the structure from r²SCAN+rVV10", "program": "dft", "known_error": "In our tests of HSE06 on 19 crystals without moments, the electronic permittivity was typically 2% from the measured one, and at worst 35% too low."}, "notes": ["The indices and the reflectance, at normal incidence, hold well below the gap and above the vibrations, and the polarisability is by Clausius and Mossotti's relation. A single permittivity is a mean over directions, and the single index and the reflectance follow from the mean electronic permittivity. The principal indices are listed lowest first, and the birefringence is their spread.", "Tensors have x along a and y in the plane of a and b, and a Born tensor is that of the atom at its site's listed position, with a row for each direction of the field. An element's sites are numbered in the structure's order.", "The structure's stability wasn't tested in HSE06.", "The remaining notes are on the crystal's structure and ground state.", "r²SCAN+rVV10 puts Cu's and Ag's filled d levels too high, so such a compound's gap is typically 0.6 to 1.1 eV too narrow, and can close."], "caution": "Some of these results are doubtful; see the notes after them.", "values": {"electronic_permittivity": 6.34, "refractive_index": 2.52, "principal_refractive_indices": [2.509, 2.51, 2.534], "birefringence": 0.025, "reflectance_below_the_gap": 0.186, "electronic_polarisability_Å3_per_formula_unit": 32.3, "electronic_permittivity_tensor": [[6.3, 0, 0], [0, 6.29, 0], [0, 0, 6.42]], "born_charges_e": [{"site": "Ag", "mean": 1.14, "tensor": [[1.22, 0, 0], [0, 1.02, -0.03], [0, -0.01, 1.18]]}, {"site": "Cd", "mean": 2.24, "tensor": [[2.15, -0.04, -0.14], [0.15, 2.26, -0.01], [0.12, -0.02, 2.32]]}, {"site": "Ga", "mean": 2.6, "tensor": [[2.56, 0, 0], [0, 2.53, 0.13], [0, -0.09, 2.71]]}, {"site": "Se1", "mean": -2.04, "tensor": [[-1.94, 0, 0], [0, -2.58, -0.12], [0, -0.1, -1.58]]}, {"site": "Se2", "mean": -2.06, "tensor": [[-2.04, 0, 0], [0, -1.48, -0.17], [0, -0.21, -2.67]]}, {"site": "Se3", "mean": -2.06, "tensor": [[-2.05, 0.47, -0.36], [0.36, -2.0, -0.01], [-0.34, -0.03, -2.14]]}]}, "structure": {"cell": {"a": 8.481, "b": 7.217, "c": 6.912}, "sites": [["Ag", "2a", 0, 0.1579, 0], ["Cd", "4b", 0.2466, 0.3252, 0.495], ["Ga", "2a", 0, 0.8228, 0.4997], ["Se", "2a", 0, 0.1367, 0.6183], ["Se", "2a", 0, 0.822, 0.1513], ["Se", "4b", 0.2369, 0.6744, 0.6128]], "relaxed_in": "r²SCAN+rVV10", "starting_structure": "a calculated one from the Open Quantum Materials Database"}, "ground_state": {"method": "r²SCAN+rVV10", "program": "dft", "energy_above_hull_meV_per_atom": 2, "magnetic_order": "none"}, "notes_on_the_results": {"notes": ["Those differ slightly, which adds to the error of any difference between the runs, and can by itself fail a check.", "The field's k-mesh was a little too coarse. So HSE06's response is corrected by two thirds of the change that r²SCAN shows from that mesh to a converged one, since HSE06's electronic permittivity changed by about that share in our tests. Uncorrected, the mean electronic permittivity is 6.19.", "Where the gap without exact exchange is narrow or closed, as it is here, HSE06's electronic permittivity can be far off."]}, "run_times": {"this_property": ["HSE06 single point (16 atoms, 24 k-points): 51 s on 16 vCPUs (Intel Xeon).", "HSE06 DFPT permittivity and Born charges with their ground state (16 atoms, 24 k-points): 25 min on 32 vCPUs (Intel Xeon).", "r²SCAN DFPT permittivity and Born charges with their ground state (16 atoms, 24 k-points): 4.4 min on 16 vCPUs (Intel Xeon).", "r²SCAN DFPT permittivity and Born charges with their ground state (16 atoms, 72 k-points, further k-points of its own for the field's response): 3.8 min on 16 vCPUs (Intel Xeon).", "Together these used 15 vCPU-hours."]}}